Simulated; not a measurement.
{"formula": "ZnPtF6", "space_group": "R-3", "property": "surface energy and band edges", "of": {"face": "(0 1 -1 2)", "termination": "half a plane of F, with 2 F at 1.24 Å and ZnPt at 1.79 Å beneath it as cut"}, "method": {"name": "r²SCAN on a slab, with HSE06 for the band edges that are marked so", "program": "dft", "known_error": "In our tests on ten faces, ionisation energies were on average 0.4 eV off in HSE06 and 0.8 in r²SCAN, and up to 1.1 and 1.7 too low (MgO), and seven faces' affinities 0.3 and 0.4 eV off on average, and up to 0.9 and 1.2; the surface energy is untested."}, "notes": ["The band edges are the crystal's own, and leave out the face's states in the gap.", "The cut leaves half of one plane on each side, and a face that ends in a whole plane can have very different values.", "The cut breaks 7.4 Zn–F (2.02 Å) bonds per nm², for the two new faces together.", "The slab is bare and stoichiometric. A learned potential (PET-OMat) chose its cut and starting positions, from which r²SCAN relaxed it, with its middle held. A reconstruction may have been missed.", "The remaining notes are on the crystal's structure and ground state.", "In our tests on compounds of Rh, Ir, Pd, Pt or Au with oxygen or a halogen, the gap in r²SCAN was typically 30 to 50% narrower than HSE06's, which may itself be too wide.", "With spin–orbit coupling a gap in r²SCAN is usually too narrow, so it needn't be nearer the real one than the gap without."], "structure": {"cell": {"a": 4.97, "c": 13.79}, "sites": [["Zn", "3a", 0, 0, 0], ["Pt", "3b", 0, 0, 0.5], ["F", "18f", 0.0084, 0.3555, 0.2489]], "relaxed_in": "r²SCAN", "starting_structure": "a measured one from the Crystallography Open Database", "slab": {"atoms": 40, "thickness_A": 18.3, "surface_cell": {"a": 4.97, "b": 5.42, "gamma": 90.0}}}, "values": {"surface_energy_J_per_m2": 0.43, "ionisation_energy_eV": 9.12, "electron_affinity_eV": 6.41, "ionisation_energy_hse06_eV": 10.35, "electron_affinity_hse06_eV": 5.98, "gap_at_face_eV": 2.26, "filled_surface_states_above_valence_top_eV": 0.25, "empty_surface_states_below_conduction_bottom_eV": 0.19, "tensile_surface_stress_averaged_over_directions_N_per_m": 0.6, "outer_atoms_move_out_from_slab_middle_A": {"F": 0.06}}, "ground_state": {"method": "r²SCAN", "program": "dft", "energy_above_hull_meV_per_atom": 0, "magnetic_order": "none"}, "notes_on_the_results": {"notes": ["The values leave out spin–orbit coupling, which takes the crystal's gap from 2.71 to 2.60 eV, and can move both band edges."]}, "run_times": {"this_property": ["The learned potential PET-OMat, first guess at the structure, which DFT may not use (8 atoms): 11 s on 4 vCPUs (AMD EPYC).", "The learned potential PET-OMat, screening and relaxations of candidate slabs, 3 runs (at most 128 atoms): from 80 s (1 face) to 5.5 min (14 faces) on 16 vCPUs (Intel Xeon), summing to 8.6 min.", "r²SCAN relaxation in a fixed cell, 6 runs (cell with vacuum): from 12 s (24 atoms, 12 k-points, 6 steps) to 45 s (80 atoms, 8 k-points, 5 steps) on 16 vCPUs (AMD EPYC), summing to 2.8 min.", "r²SCAN single point, 8 runs (cell with vacuum): from 9 s (24 atoms, 20 k-points) to 45 s (80 atoms, 15 k-points) on 16 vCPUs (AMD EPYC), summing to 2.9 min.", "r²SCAN single point, 4 runs: from 9 s (8 atoms, 140 k-points) to 17 s (16 atoms, 90 k-points) on 4 vCPUs (AMD EPYC), summing to 52 s.", "r²SCAN single point with band energies, 3 runs (cell with vacuum): from 47 s (40 atoms, 20 k-points, bands at 38 k-points) to 75 s (80 atoms, 15 k-points, bands at 29 k-points) on 16 vCPUs (AMD EPYC), summing to 3.0 min.", "r²SCAN single point with band energies, 2 runs (8 atoms, bands at 1 k-point): 5 s (81 k-points) and 6 s (98 k-points) on 4 vCPUs (AMD EPYC).", "HSE06 single point with band energies (8 atoms, 98 k-points, bands at 1 k-point): 11 s on 16 vCPUs (AMD EPYC).", "HSE06 single point, 3 runs (cell with vacuum): from 2.6 min (24 atoms, 9 k-points) to 20 min (56 atoms, 4 k-points) on 16 vCPUs (AMD EPYC), summing to 34 min.", "Together these used 14 vCPU-hours.", "These runs were for 3 cuts of its faces together."]}}